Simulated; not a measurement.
{"what": "The passage of one Pd atom through graphene with a divacancy.", "series": ["Metals through graphene with a divacancy (the metal changes)", "Pd through openings in graphene (the opening changes)", "Pd through sheets with a divacancy (the sheet changes)"], "method": "Plane-wave PAW DFT in our DFT code, with a smooth cutoff about 390 eV, Gaussian smearing of 0.05 eV, a dipole correction and a search for lower electronic states at each minimum and top. Structures, and every value that names no other method, are from r²SCAN+rVV10 on a shifted 2×2 k-mesh, at its own lattice constant. The values of HSE06+rVV10, rev-vdW-DF2, RPBE are single points at those structures, and not their own minima or saddles. HSE06's rVV10 has our DFT code's own fitted damping. RPBE has no dispersion. Each value under energies includes the change that r²SCAN+rVV10 gave on a shifted 4×4 k-mesh. The periodic cell is neutral, with one guest, and the sheet free-standing, with no substrate, metal film or field. Energies are static, with no zero-point or thermal terms, and with collinear spin and no spin–orbit coupling.", "search": "The learned potential PET-MAD-S 1.6 proposed the structures: it dropped the atom on up to ten spots of each face (or of one, where they're alike) and put it at 16 random places in the sheet, all within 2.5 Å of the defect's middle, and relaxed 1 way through, of which 1 had its minima relaxed in DFT. The minima and tops given here were then relaxed in r²SCAN+rVV10, with every atom free and the cell fixed, the tops by a climbing elastic band. The atom was also dropped into the widest channel in r²SCAN+rVV10 itself. The path is the lowest over all those hops, which may be joined through copies by symmetry. Hops that looked far lower than the highest weren't climbed. No path was tried on which the atom stays behind in place of one of the sheet's, so a lower route may exist.", "lab_check": "The barriers are unchecked, as we found no measured one for a metal's passage through a known opening. Against related measurements, mostly on supported sheets or bulk crystals, r²SCAN+rVV10 missed two of our marks. Taking a top under the free atom's energy plus 0.3 eV as passable, it gave 4 of 5 reported outcomes (3 of them inferred with DFT's help), but not the only one that was blocked, Au at bilayer silica. For K on graphene it gave a binding 46% (0.46 eV) stronger, and a height just over 7% lower, than those on graphite, against marks of 25% and 7%. It met our marks on 6 bond lengths in graphene's holes (1.2% off on average; 4 are EXAFS fits of N-doped carbon powders) and on adatoms' sites and magnetism (5 of 6 right, but not Co's site).", "known_errors": "The search can miss a lower path or minimum. A second one, with other random starts and twice the effort, moved 5 of 58 random cases' barriers by over 0.1 eV: one down by 0.4 eV (53%), and four up by 8 to 14%. Another learned potential led DFT to a barrier over 0.1 eV lower in 2 of 27 (by 4 to 5%), and to such a deeper minimum in 1 of 28 (by 7% of its binding). Cells about twice as large moved 10 barriers by 0.05 eV on average (1.5% of their mean, but 45% of the smallest), and their binding energies by up to 7%, though the cases that depend most on the k-mesh weren't among them. In 4 cases VASP, on the same structures, differed by up to 0.02 eV in the barrier (at most 8%) and up to 0.13 eV in the binding energy (29% of that one).", "definitions": "A minimum counts if the guest has pulled none of the sheet's atoms from its place and lies within 3.3 Å of the defect's axis, or else only where no other was found. A landing is the lowest such one that an atom dropped from that side relaxed into, which can lie within the sheet, or at which the proposed paths stopped at over 0.5 Å from the middle on that side, if the way from there has the same top. A barrier is the path's top over that landing, so it leaves out the energy to get away again afterwards. The binding energy is the free atom's and the empty sheet's, less that of the deepest minimum that counts, which needn't lie on the path. A height is over the sheet's middle plane, as that lies about the atom. The solid metal is fcc Pd.", "empty_sheet": {"cell": "C70", "unstrained_lattice_constant_A": 2.455, "faces_are_alike": true, "widest_straight_channel_radius_to_the_nuclei_A": 1.77, "buckling_A": 0.01, "cell_moment_muB": {"r²SCAN+rVV10": 0.0, "HSE06+rVV10": 0.0, "rev-vdW-DF2": 0.0, "RPBE": 0.0}, "work_function_of_the_upper_face_eV": 4.47, "about": "This is the lowest form that was found from starts near the plain cut. One whose atoms have hopped to other sites could be lower.", "largest_move_as_the_opening_relaxed_A": 0.34}, "free_atom_moment_muB": {"r²SCAN+rVV10": 0.0, "HSE06+rVV10": 0.0, "rev-vdW-DF2": 0.0, "RPBE": 0.0}, "outcome": "In r²SCAN+rVV10 the opening holds the atom 3.5 eV more tightly than the perfect sheet does, so getting away costs more than passing.", "energies": {"barrier_from_above_eV": {"r²SCAN+rVV10": 0.13, "HSE06+rVV10": 0.07, "rev-vdW-DF2": 0.14, "RPBE": 0.18}, "binding_energy_eV": {"r²SCAN+rVV10": 5.01, "HSE06+rVV10": 4.41, "rev-vdW-DF2": 4.25, "RPBE": 3.05}, "top_over_the_free_atom_eV": {"r²SCAN+rVV10": -4.88, "HSE06+rVV10": -4.34, "rev-vdW-DF2": -4.11, "RPBE": -2.86}, "deepest_minimum_over_the_solid_metal_eV": {"r²SCAN+rVV10": -0.57}, "top_over_the_solid_metal_eV": {"r²SCAN+rVV10": -0.44}, "deepest_minimum_over_an_adatom_on_the_perfect_sheet_eV": {"r²SCAN+rVV10": -3.49, "HSE06+rVV10": -3.22, "rev-vdW-DF2": -2.95, "RPBE": -2.39}, "top_over_an_adatom_on_the_perfect_sheet_eV": {"r²SCAN+rVV10": -3.36, "HSE06+rVV10": -3.15, "rev-vdW-DF2": -2.81, "RPBE": -2.21}}, "agreement": {"barrier_from_above": "The 4 functionals span 0.11 eV (85% of r²SCAN+rVV10's value), and agree on the sign.", "binding_energy": "The 4 functionals span 1.96 eV (39% of r²SCAN+rVV10's value), and agree on the sign.", "top_over_the_free_atom": "The 4 functionals span 2.02 eV (41% of r²SCAN+rVV10's value), and agree on the sign."}, "landing_from_above": {"height_A": 0.66, "nearest_neighbours_A": {"C": [2.01, 2.01, 2.01, 2.01]}, "guest_hirshfeld_moment_muB": 0.0, "guest_bader_charge_e": 0.49, "sheet_bonds_opened": ["C–C from 1.81 to 2.66 Å", "C–C from 1.81 to 2.66 Å"], "largest_move_of_a_sheet_atom_A": 0.52, "cell_moment_muB": {"r²SCAN+rVV10": 0.0, "HSE06+rVV10": 2.0, "rev-vdW-DF2": 0.0, "RPBE": 1.98}, "about_the_moments": "On so coarse a k-mesh a hybrid can give a sheet with little or no gap a false moment.", "work_function_of_the_upper_face_eV": 4.51}, "top_of_the_path": {"height_A": 0.0, "nearest_neighbours_A": {"C": [1.95, 1.95, 1.95, 1.95]}, "guest_hirshfeld_moment_muB": 0.0, "guest_bader_charge_e": 0.56, "sheet_bonds_opened": ["C–C from 1.81 to 2.74 Å", "C–C from 1.81 to 2.74 Å"], "largest_move_of_a_sheet_atom_A": 0.63, "cell_moment_muB": {"r²SCAN+rVV10": 0.0, "HSE06+rVV10": 0.0, "rev-vdW-DF2": 0.0, "RPBE": 0.0}, "work_function_of_the_upper_face_eV": 4.68, "energy_of_bending_the_sheet_alone_eV": 3.36}, "path": {"about": "From above to below, in r²SCAN+rVV10, without the finer mesh. Energies count from the landing from above, and the images' include the smearing's entropy.", "steps": [{"minimum_eV": 0.0, "height_A": 0.66, "nearest_neighbours_A": {"C": [2.01, 2.01, 2.01, 2.01]}}, {"hop": "climbed", "top_eV": 0.15, "images_height_A": [0.66, 0.58, 0.0, -0.55, -0.66], "images_eV": [0.0, -0.02, 0.15, 0.08, 0.0], "images_cell_moment_muB": [0.0, 2.0, 0.0, 0.0, 0.0]}, {"minimum_eV": 0.0, "height_A": -0.66, "nearest_neighbours_A": {"C": [2.01, 2.01, 2.01, 2.01]}}], "crosses_this_far_from_the_axis_A": 0.0}, "structures": {"about": "Cartesian positions in Å, from r²SCAN+rVV10, of the guest and of 24 of the sheet's atoms about its way.", "cell": [[14.728, 0.0, 0.0], [-7.364, 12.755, 0.0], [0.0, 0.0, 14.0]], "empty": ["C -1.94 2.46 0.00", "C -0.87 1.54 0.00", "C -1.89 3.87 0.00", "C 1.89 -3.87 0.01", "C 0.87 -1.54 0.00", "C 1.94 -2.46 0.00", "C 1.77 0.02 0.00", "C 3.10 -0.45 0.00", "C 0.43 2.20 0.00", "C 1.69 1.48 0.00", "C -0.64 4.52 0.00", "C 0.53 3.72 0.00", "C 3.20 -1.84 0.01", "C 4.29 0.30 0.00", "C 2.95 2.32 0.00", "C 4.23 1.71 0.00", "C -4.29 -0.30 0.00", "C -2.95 -2.32 0.00", "C -3.10 0.45 0.00", "C -1.77 -0.02 0.00", "C -3.20 1.84 0.00", "C -0.53 -3.72 0.00", "C -1.69 -1.48 0.00", "C -0.43 -2.20 0.00"], "landing_from_above": ["Pd 0.00 0.00 0.83", "C -1.80 2.48 0.16", "C -0.56 1.86 0.28", "C -1.83 3.90 0.05", "C 1.83 -3.90 0.05", "C 0.56 -1.86 0.28", "C 1.80 -2.48 0.16", "C 1.89 0.44 0.28", "C 3.05 -0.32 0.16", "C 0.64 2.54 0.11", "C 1.89 1.82 0.11", "C -0.61 4.63 -0.02", "C 0.63 3.94 -0.02", "C 3.04 -1.76 0.15", "C 4.29 0.37 0.05", "C 3.10 2.51 -0.02", "C 4.31 1.78 -0.02", "C -4.29 -0.37 0.05", "C -3.10 -2.51 -0.02", "C -3.05 0.32 0.16", "C -1.89 -0.44 0.28", "C -3.04 1.76 0.15", "C -0.63 -3.94 -0.02", "C -1.89 -1.82 0.11", "C -0.64 -2.54 0.11"], "top_of_the_path": ["Pd 0.00 0.00 0.00", "C -1.79 2.48 -0.20", "C -0.55 1.84 -0.37", "C -1.82 3.91 -0.20", "C 1.82 -3.91 0.20", "C 0.55 -1.84 0.37", "C 1.79 -2.48 0.20", "C 1.86 0.45 -0.37", "C 3.04 -0.31 -0.20", "C 0.66 2.58 -0.44", "C 1.90 1.86 -0.44", "C -0.61 4.64 -0.24", "C 0.64 3.97 -0.33", "C 3.01 -1.74 0.00", "C 4.30 0.37 -0.20", "C 3.12 2.53 -0.33", "C 4.32 1.79 -0.24", "C -4.30 -0.37 0.20", "C -3.12 -2.53 0.33", "C -3.04 0.31 0.20", "C -1.86 -0.45 0.37", "C -3.01 1.74 0.00", "C -0.64 -3.97 0.33", "C -1.90 -1.86 0.44", "C -0.66 -2.58 0.44"]}, "run_times": ["relaxation with r²SCAN+rVV10 in our DFT code (2 atoms): 4 s on 8 vCPUs (AMD EPYC).", "starting structures, relaxed by the learned potential PET-MAD-S 1.6 (70 atoms): 71 s on 4 vCPUs (AMD EPYC).", "r²SCAN+rVV10 relaxations in our DFT code, with searches for lower electronic states, 21 runs (70 to 71 atoms): 85 to 164 s each on 16 vCPUs (AMD EPYC).", "a search for resting places and paths, by the learned potential PET-MAD-S 1.6 (71 atoms): 137 s on 8 vCPUs (AMD EPYC).", "r²SCAN+rVV10 climbing elastic band in our DFT code, with a search for lower electronic states at its top (71 atoms): 987 s on 16 vCPUs (Intel Xeon).", "single points in our DFT code, with searches for lower electronic states, by r²SCAN+rVV10, rev-vdW-DF2, RPBE, 4 runs (1 to 71 atoms): 144 to 306 s each on 16 vCPUs (AMD EPYC).", "HSE06+rVV10 single point in our DFT code, started from r²SCAN+rVV10's, with searches for lower electronic states, 4 runs (1 to 71 atoms): 21 to 62 s each on one H200.", "single points in our DFT code, with searches for lower electronic states, by r²SCAN+rVV10 (70 atoms): 183 s on 16 vCPUs (AMD EPYC).", "r²SCAN+rVV10 relaxation of the solid metal in our DFT code (1 atoms): 17 s on 8 vCPUs (AMD EPYC)."]}